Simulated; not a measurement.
{"formula": "CrGeOS", "space_group": "R3m", "property": "Bader charges", "method": {"name": "r²SCAN+rVV10, with Bader's analysis of the density", "program": "our DFT code", "known_error": "In our tests on over 100 crystals, our DFT code's and VASP's mean charges of an element differed by 0.01 e in the median, and by about 0.3 e at most, in perchlorates, where our DFT code's match a calculation with all the electrons."}, "notes": ["A Bader charge is not an oxidation state: in a salt it's usually smaller, and in an alloy it also counts how the atoms share the space.", "Our own script averages the atoms' charges, and gives any maximum of the density on a bond between two like atoms of a non-metal or metalloid to those atoms.", "Electrons between the atoms, as in an electride, count as an atom's unless the density has a maximum there.", "The remaining notes are on the crystal's structure and ground state.", "Without a U, r²SCAN+rVV10 can turn an insulating sulfide or selenide with moments into a metal, as r²SCAN did GaV₄S₈ in our tests, though most such metals had no gap in HSE06 either.", "r²SCAN+rVV10 can give a metal moments that are too large, or that the real one lacks, and can choose the wrong order."], "caution": "The crystal's structure or ground state is in some doubt; see the notes after the results.", "values": {"mean_charges_e": {"Cr": 1.41, "Ge": 0.58, "O": -1.29, "S": -0.71}, "mean_basin_volumes_Å3": {"Cr": 9.0, "Ge": 19.8, "O": 11.9, "S": 19.6}}, "structure": {"cell": {"a": 3.013, "c": 22.995}, "sites": [["Cr", "3a", 0, 0, 0], ["Ge", "3a", 0, 0, 0.4673], ["O", "3a", 0, 0, 0.3862], ["S", "3a", 0, 0, 0.2685]], "relaxed_in": "r²SCAN+rVV10", "starting_structure": "a calculated one from the Alexandria database"}, "ground_state": {"method": "r²SCAN+rVV10", "program": "our DFT code", "energy_above_hull_meV_per_atom": 426, "magnetic_order": "antiferromagnetic"}, "notes_on_the_results": {"notes": ["The remaining notes are on the crystal's structure and ground state.", "Another structure of this formula, one from Alexandria in space group Cm, lies 40 meV per atom below the crystal.", "A non-collinear magnetic order, of which none was calculated, is likely to be lower.", "In its magnetic order, a distortion strains the crystal by up to 1.5% and shifts atoms by up to 0.05 Å, which is averaged out in the structure that is given."]}, "run_times": {"this_property": ["Our DFT code, r²SCAN+rVV10 single point with Bader charges (16 atoms, 1,024 k-points, spin-polarised): 2.2 min on 16 vCPUs (AMD EPYC)."]}}